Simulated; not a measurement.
{"formula": "Cs2RaNb2O7", "space_group": "C2/m", "property": "spin–orbit splittings at the band edges", "method": {"name": "r²SCAN with spin–orbit coupling", "program": "dft", "known_error": "In our tests on 11 semiconductors with no atom heavier than tellurium, r²SCAN's split-off energies were typically 5% under the measured ones (in Carrier and Wei, arXiv:cond-mat/0403409), while its gaps are usually too narrow, and its spin splittings have had only one test against measurement (Sakano et al., arXiv:1205.3005)."}, "notes": ["The bands, and so the gap, were made self-consistent with spin–orbit coupling, with no atom moved.", "The crystal has an inversion, which with time reversal keeps every level twofold, so no band's spins are split.", "Coordinates of k are in the reciprocal axes of the conventional cell.", "The remaining notes are on the crystal's structure and ground state.", "Nearly all the compounds of Ra from which the hull is built are copies of like elements' compounds, so a missing competing phase is likelier than usual.", "The gap in r²SCAN is typically 20 to 30% too narrow, by our tests."], "values": {"r²SCAN_gap_without_the_coupling_eV": 2.68, "r²SCAN_gap_with_the_coupling_eV": 2.64, "valence_top_at": "near k = (1, 0, −0.48)", "conduction_bottom_at": "Γ", "valence_spin_splitting_meV": 0, "valence_spin_splitting_coefficient_α_eV_Å": 0, "conduction_spin_splitting_meV": 0, "conduction_spin_splitting_coefficient_α_eV_Å": 0}, "structure": {"cell": {"a": 5.858, "b": 5.838, "c": 12.284, "beta": 103.51}, "sites": [["Cs", "4i", 0.1933, 0, 0.3816], ["Ra", "2a", 0, 0, 0], ["Nb", "4i", 0.3872, 0, 0.8186], ["O", "2b", 0, 0.5, 0], ["O", "4i", 0.3417, 0, 0.6661], ["O", "8j", 0.1746, 0.2461, 0.8295]], "relaxed_in": "r²SCAN", "starting_structure": "a guess, made by putting other elements into another crystal's structure, with its cell estimated from like compounds, by learned potentials and a fit to DFT's volumes"}, "ground_state": {"method": "r²SCAN", "program": "dft", "energy_above_hull_meV_per_atom": 6, "magnetic_order": "none"}, "notes_on_the_results": {"notes": ["Without the coupling, neither edge is a threefold level that lies clear of the other bands, so no split-off energy is given."]}, "run_times": {"this_property": ["r²SCAN+SOC single point with band energies (12 atoms, 48 k-points, with a search for the band edges over many further k-points): 5.7 min on 16 vCPUs (Intel Xeon)."]}}